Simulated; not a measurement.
{"title": "A matched pair for the selective deposition of HfO₂: Hf(MeCp)₂Me(OMe), with SiMe₃(NMe₂) as the inhibitor, on Ru(0001) and on HfO₂", "precursor": "Hf(MeCp)₂Me(OMe) [methoxo(methyl)bis(methylcyclopentadienyl)hafnium]", "inhibitor": "SiMe₃(NMe₂) [(dimethylamino)trimethylsilane]", "co-reactant": "H₂O [water]", "series": ["Selective deposition: each precursor, after SiMe₃(NMe₂) [(dimethylamino)trimethylsilane], on two surfaces. The first is bare Ru(0001), and the second is amorphous HfO₂ with 6.7 OH per nm²", "Selective deposition: Hf(MeCp)₂Me(OMe) [methoxo(methyl)bis(methylcyclopentadienyl)hafnium], after each inhibitor, on two surfaces. The first is bare Ru(0001), and the second is amorphous HfO₂ with 6.7 OH per nm²"], "method": "Plane-wave PAW DFT, on periodic slabs. Learned potentials quenched any glass and proposed the poses and paths, and r²SCAN+rVV10 refined the lowest, so it gives the structures, bond lengths and charges. The other functionals' energies are single points on those structures, with hybrids only where the slab has a gap. A lower pose or path may exist, and only a few sorts of first reaction were searched. On a layer those were up to three sorts at what is left of the surface, and one attack on the inhibitor.", "known_errors": "Such calculations failed our test of whether they predict a measured selectivity. A kinetic rule, which we fixed beforehand, turned their energies into a call of growth on one surface, on the other, or with no selectivity. It was right for 22 of 50 published cases (44%), where always saying “no selectivity” is right for 25. Of the 25 selective cases it got 6 and had 3 backwards, and it called 9 of the other 25 selective. Where all the functionals agreed it was right for 19 of 38. On 24 further cases it got 11, as does that same guess. This tests the slabs, the energies and that rule together, and says nothing of any one energy's accuracy. The simpler comparisons of rates that are given here weren't tested themselves, and neither they nor the methods' agreement should be read as a forecast of whether or where a film grows. Each surface is one small, ideal patch, which is taken to stay as it is. A rate is that of the most reactive site that was found, however scarce, so a face with few such sites can seem as reactive as one with many. Steps, grain boundaries, dirt, later reactions, the precursor's decomposition in the gas and the growth of nuclei are left out, so a ratio of first steps' rates isn't a film's selectivity. This method's transition states missed our check against measurements: r²SCAN+rVV10 put 18 of 19, mostly of small molecules on silicon and metals, lower against the gas than experiments do, and was off by 0.38 eV on average (76% of their mean size, or 3.7 decades in a rate at 250 °C), and rev-vdW-DF2 by 0.30 eV (59%). A second check judged r²SCAN+rVV10's mean errors by pass marks that we fixed beforehand. Its measurements are mostly of small molecules, and its desorptions mostly of weakly bound ones, near 200 K. The 55 free-energy barriers to desorption from metals were 22% off, mostly too high, which passes, but is no better than guessing one value for all (rev-vdW-DF2 was 30% off, mostly too low, and misses). Without Au and Ag r²SCAN+rVV10's error is 32%, which would miss. The 31 on bare oxides and graphite were 18% off, which passes (rev-vdW-DF2 was 29% off, and misses). The 20 prefactors of desorption were 1.5 decades off, mostly too high, which only just passes, but is no better than guessing one value for all. The 16 free-energy barriers to a first reaction on metals were 26% off, mostly too low, which misses (rev-vdW-DF2 was 26% off, mostly too low, and misses). The 14 free-energy barriers to a layer's decomposition on metals were 51% off, mostly too high, which misses, and is no better than guessing one value for all (rev-vdW-DF2 was 50% off, and misses). The worst was four times too high, in a perfect layer that left its fragments no free site, and 3 more layers gave no value. The 10 chances that a precursor reacts at a collision were 4.2 decades off, too high in 8, which misses, and is no better than guessing one value for all (rev-vdW-DF2 was 4.0 decades off, too high in 8, and misses). About half of those references are our estimates from the dose that saturates a face, whereas the calculation is for its best site. The 12 chances that H₂ or CH₄ reacts at a collision with a metal were 1.6 decades off, too high in 12, which passes (rev-vdW-DF2 was 1.0 decades off, too high in 10, and passes). The 43 full layers' densities were 27% off, which misses. On metals the outcome was right for 42 of 43 molecules that react on heating, and 18 of 27 that leave whole, which misses. Another 5 of its slowest cases hadn't ended. No rate was checked for a precursor of Mo, Ru or Hf, on a native oxide, or for any precursor on a layer.", "definitions": "Energies are electronic ones, in eV, with no zero-point term. A binding energy, a top and a reaction energy count from the surface and the molecule apart, and are negative where they lie lower. A reaction's top is its highest saddle, or what stands in for one, and its products may lie higher still. Its barrier is that top above the whole molecule's bound state, as it's given. No barrier was searched between that state and the gas or a path's start, so the desorption barrier is taken as the binding's size. A reaction's values are those of the site where its path was followed, and its product may lie lower at another. A table of the fastest reaction's rates takes each method's own fastest at each temperature. But on a layer each reaction's way in from the gas was followed too, and gives the top where it's the harder step. A layer's loss counts from the intact layer, with any co-reactant apart. It's that of one of the better-held molecules, so a weaker one may go sooner, and the last ones later. A method that has no value for it is given r²SCAN+rVV10's in the fates. Those and the uptakes are a freshly dosed layer's, before any co-reactant. A star marks what is bound to the surface, and ·H a molecule or ligand that has taken up a hydrogen.", "rates": {"about": "Rates are by transition-state theory, from each named method's energies on r²SCAN+rVV10's structures, with a value for each temperature. The spread is the range of the methods' logarithms. rev-vdW-DF2 and optB88-vdW are close kin, so their agreement shows little. Gases are ideal, with their translation, rigid rotation, symmetry number and spin. Calculated vibrations are r²SCAN+rVV10's harmonic ones, of the whole molecule and of the surface's light atoms that it engages. A small imaginary one counts as real, and any under 50 cm⁻¹ is raised to that. Estimated vibrations come from a rule of ours, which turns a gas's rigid motions into soft vibrations and is fitted to calculated ones, so their prefactors are only typical ones. On 919 calculated states, most of them outside that fit, it misses the free energy's thermal part by 12% on average (about 13-fold in a rate at 280 °C), and by far more with bulky ligands, so it's shifted to match a like calculated state where there is one. For a bulky precursor that is bonded or reacting on an insulator's layer, that shift instead comes from fits of ours to how tightly its structure is held, made on about 4,000 calculated states. With each face left out in turn, they miss those states' thermal part by 5% on average (about threefold in a rate at 250 °C). They're less sure in the most crowded states, and at a top that is no saddle. On a conductor's layer the same fits are used, and are less sure, since they were made on insulators. They're corrected there by half of their mean miss on the clean face, for that precursor or else for others. Every site is taken to cover 0.2 nm², to match the calculated one, to ignore its neighbours and to trap each molecule that strikes it while it's empty. Desorption follows from that by detailed balance. “At once” marks a constant over kT/h, about 10¹³ s⁻¹, where this theory fails and no spread is given. A reaction's rate is how fast an unreacted site is converted for good, if that were its only reaction. A product can fall back until its by-product leaves, or until a further step uses it up, which is assumed to take a second. Only the time that a site spends unreacted is counted, so a rate can exceed that step's. A layer's group that leaves as a molecule counts as lost only once it's in the gas. An H atom that splits off an arriving molecule on a metal is assumed not to return. The rate includes the wait for a molecule, so it can't exceed the collisions, and methods that all reach that limit may still differ on the barrier. Tunnelling, other conformers and a weakly bound molecule's free gliding are left out, so the spread isn't the whole error. These are single steps on an ideal face, and not rates of growth.", "celsius": [150, 250, 350], "pressures_Pa": {"precursor": 10, "inhibitor": 100, "co-reactant": 100}}, "surfaces": {"Ru(0001)": {"is": "bare Ru(0001)", "work_function_eV": {"r²SCAN+rVV10": 5.15}}, "HfO₂": {"is": "amorphous HfO₂ with 6.7 OH per nm²", "note": "This is one patch of 1.2 nm² of one glass, whose sites differ from each other and from other patches'.", "slab's_band_edges_from_the_vacuum_eV": {"r²SCAN+rVV10": {"highest_filled": -5.69, "lowest_empty": -1.4}, "HSE06-D3(BJ)": {"highest_filled": -6.39, "lowest_empty": -1.07}}}}, "precursor_on_the_clean_surfaces": {"Ru(0001)": {"cell": "1.01 nm², 64 atoms before the gas, 3×3 k-points and 540 eV", "doubts": ["Some of these results are doubtful; see the notes after them."], "whole_molecule": {"held_by": "2 bonds between its Hf and the face's Ru, 4 bonds between its C and the face's Ru, 1 bond between its H and the face's Ru and 1 bond between its O and the face's Ru", "shortest_distances_Å": {"its Hf to the face's Ru": 2.86, "its C to the face's Ru": 2.14, "its H to the face's Ru": 1.84}, "its_most_stretched_bond": "Hf–C, by 27%", "bader_charge_of_the_bound_molecule_e": -0.1, "binding_energy_eV": {"r²SCAN+rVV10": -2.46, "rev-vdW-DF2": -1.85, "optB88-vdW": -1.74, "spread": "0.72 eV (29%)"}, "vibrations": "calculated", "desorption": {"log10_prefactor_per_second_at_250_C": 21.5, "log10_rate_constant_per_second": {"r²SCAN+rVV10": [-8.8, -3.0, 1.0], "rev-vdW-DF2": [-1.5, 2.9, 5.9], "optB88-vdW": [-0.1, 4.0, 6.8], "spread": [8.7, 7.0, 5.8]}}}, "fastest_reaction_by_r²SCAN+rVV10_at_250_C": {"equation": "Hf(MeCp)₂Me(OMe) → C₁₄H₁₉HfO* + H*, by C–H scission", "doubts": ["Some of these results are doubtful; see the notes after them."], "sort": "scission of one of its C–H bonds", "lengths_at_its_top_Å": {"C–H, parting": 1.51}, "bader_charge_of_the_gas's_atoms_at_its_end_e": -0.52, "reaction_energy_eV": {"r²SCAN+rVV10": -3.2, "rev-vdW-DF2": -2.58, "optB88-vdW": -2.44, "spread": "0.76 eV (24%)"}, "vibrations": "calculated", "log10_prefactor_per_second_at_250_C": 13.2, "notes_on_the_results": {"doubts": ["On its path the molecule comes near its periodic image, so the values include that contact."]}}, "other_reactions": [{"equation": "Hf(MeCp)₂Me(OMe) → Hf(MeCp)₂(OMe)* + Me*", "no_result": "DFT followed it, but its top, its product or its rate was unsound, so its values are left out. As calculated it wasn't clearly faster than those that are given, though it might be."}], "notes_on_the_results": {"doubts": ["The bound molecule comes within 2.8 Å of its periodic image, so its energy includes that contact.", "The bound molecule has a bond far longer than in the gas (Hf–C, by 27%), so it's only loosely called whole."]}}}, "inhibitor_on_the_clean_surfaces": {"Ru(0001)": {"cell": "1.01 nm², 64 atoms before the gas, 3×3 k-points and 510 eV", "whole_molecule": {"held_by": "1 bond between its N and the face's Ru", "shortest_distances_Å": {"its N to the face's Ru": 2.35}, "its_most_stretched_bond": "Si–N, by 5%", "bader_charge_of_the_bound_molecule_e": 0.03, "binding_energy_eV": {"r²SCAN+rVV10": -1.45, "rev-vdW-DF2": -1.1, "optB88-vdW": -1.15, "spread": "0.35 eV (24%)"}, "vibrations": "calculated", "desorption": {"log10_prefactor_per_second_at_250_C": 18.7, "log10_rate_constant_per_second": {"r²SCAN+rVV10": [1.7, 5.0, 7.2], "rev-vdW-DF2": [5.9, 8.4, 10.0], "optB88-vdW": [5.3, 7.9, 9.6], "spread": [4.2, 3.4, 2.8]}}}, "fastest_reaction_by_r²SCAN+rVV10_at_250_C": {"equation": "SiMe₃(NMe₂) → C₅H₁₄NSi* + H*, by C–H scission", "doubts": ["Some of these results are doubtful; see the notes after them."], "sort": "scission of one of its C–H bonds", "lengths_at_its_top_Å": {"C–H, parting": 1.45}, "bader_charge_of_the_gas's_atoms_at_its_end_e": -0.6, "barrier_eV": {"r²SCAN+rVV10": 0.3, "rev-vdW-DF2": 0.34, "optB88-vdW": 0.47, "spread": "0.17 eV (57%)"}, "top_eV": {"r²SCAN+rVV10": -1.16, "rev-vdW-DF2": -0.77, "optB88-vdW": -0.69, "spread": "0.47 eV (41%)"}, "reaction_energy_eV": {"r²SCAN+rVV10": -2.25, "rev-vdW-DF2": -1.81, "optB88-vdW": -1.68, "spread": "0.57 eV (25%)"}, "vibrations": "calculated", "log10_prefactor_per_second_at_250_C": 12.0, "notes_on_the_results": {"doubts": ["Its reaction energy is that of a lower form of the product, to which no way was calculated."]}}, "log10_rate_of_the_fastest_reaction_per_site_per_second": {"r²SCAN+rVV10": [5.4, 5.3, 5.3], "rev-vdW-DF2": [5.4, 5.3, 5.1], "optB88-vdW": [5.4, 5.2, 4.7], "spread": [0.0, 0.1, 0.6]}, "other_reactions": [{"equation": "SiMe₃(NMe₂) → SiMe₃* + NMe₂*", "doubts": ["Some of these results are doubtful; see the notes after them."], "r²SCAN+rVV10": {"reaction_energy_eV": -2.14}, "notes_on_the_results": {"doubts": ["No path was found.", "On its path the molecule comes near its periodic image, so the values include that contact.", "Its reaction energy is that of a lower form of the product, to which no way was calculated."]}}]}, "HfO₂": {"cell": "1.19 nm², 105 atoms before the gas, 1×1 k-points and 540 eV", "whole_molecule": {"held_by": "1 bond between its N and the face's Hf", "shortest_distances_Å": {"its N to the face's Hf": 2.73}, "its_most_stretched_bond": "Si–N, by 4%", "bader_charge_of_the_bound_molecule_e": 0.02, "binding_energy_eV": {"r²SCAN+rVV10": -1.17, "rev-vdW-DF2": -0.89, "optB88-vdW": -1.18, "HSE06-D3(BJ)": -1.27, "ωB97M-V": -1.31, "spread": "0.42 eV (36%)"}, "vibrations": "calculated", "desorption": {"log10_prefactor_per_second_at_250_C": 19.3, "log10_rate_constant_per_second": {"r²SCAN+rVV10": [6.9, 9.3, 10.9], "rev-vdW-DF2": [10.4, 12.1, "at once"], "optB88-vdW": [6.9, 9.3, 10.9], "HSE06-D3(BJ)": [5.8, 8.4, 10.1], "ωB97M-V": [5.3, 8.0, 9.8], "spread": [5.1, 4.1, null]}}}, "fastest_reaction_by_r²SCAN+rVV10_at_250_C": {"equation": "O–H* + SiMe₃(NMe₂) → O–SiMe₃* + HNMe₂", "sort": "exchange of its NMe₂ with the face's O–H", "lengths_at_its_top_Å": {"O–H, parting": 1.67, "H–N, forming": 1.04, "Si–O, forming": 1.85}, "barrier_eV": {"r²SCAN+rVV10": 0.76, "rev-vdW-DF2": 0.59, "optB88-vdW": 0.73, "HSE06-D3(BJ)": 0.84, "ωB97M-V": 0.98, "spread": "0.39 eV (51%)"}, "top_eV": {"r²SCAN+rVV10": -0.41, "rev-vdW-DF2": -0.29, "optB88-vdW": -0.45, "HSE06-D3(BJ)": -0.43, "ωB97M-V": -0.33, "spread": "0.16 eV (39%)"}, "reaction_energy_with_the_by_product_in_the_gas_eV": {"r²SCAN+rVV10": -0.96, "rev-vdW-DF2": -0.85, "optB88-vdW": -0.94, "HSE06-D3(BJ)": -1.02, "ωB97M-V": -0.95, "spread": "0.17 eV (18%)"}, "desorption_barrier_of_the_by_product_eV": {"r²SCAN+rVV10": 0.95, "rev-vdW-DF2": 0.84, "optB88-vdW": 1.01, "HSE06-D3(BJ)": 0.97, "ωB97M-V": 0.93, "spread": "0.17 eV (18%)"}, "vibrations": "calculated", "log10_prefactor_per_second_at_250_C": 11.8}, "log10_rate_of_the_fastest_reaction_per_site_per_second": {"r²SCAN+rVV10": [1.0, 0.4, -0.1], "rev-vdW-DF2": [-0.4, -0.8, -1.0], "optB88-vdW": [1.5, 0.7, 0.2], "HSE06-D3(BJ)": [1.0, 0.5, 0.0], "ωB97M-V": [-0.3, -0.4, -0.8], "spread": [1.9, 1.5, 1.2]}, "other_reactions": [{"equation": "SiMe₃(NMe₂) → SiMe₃* + NMe₂*, with further changes of bonds", "doubts": ["Some of these results are doubtful; see the notes after them."], "r²SCAN+rVV10": {"reaction_energy_eV": -1.41}, "notes_on_the_results": {"doubts": ["Bonds other than its own changed too, and the energies include that.", "Its reaction energy is that of a lower form of the product, to which no way was calculated."]}}]}}, "inhibitor_layers": {"Ru(0001)": {"form": "a layer of SiC₅H₁₄N from SiMe₃(NMe₂), held by C–Ru and N–Ru bonds (SiMe₃(NMe₂) → SiC₅H₁₄N* + ½ H₂)", "molecules_in_the_cell": 3, "molecules_per_nm2": 1.9, "height_Å": 5.4, "bonds_to_the_face": {"C–Ru": {"for_each_molecule": 3.0, "mean_Å": 2.33}, "N–Ru": {"for_each_molecule": 1.0, "mean_Å": 2.34}}, "share_of_the_face_hidden_from_above": 0.8, "widest_opening_from_above_Å": 1.8, "widest_opening_with_one_missing_Å": 7.6, "energy_of_adding_the_first_eV": {"r²SCAN+rVV10": -1.65, "rev-vdW-DF2": -1.35, "optB88-vdW": -1.29, "spread": "0.36 eV (22%)"}, "loss_by_heat": {"equation": "C₅H₁₄NSi* → CH₂* + C₄H₁₂NSi*", "doubts": ["Only the scission of one of each molecule's Si–C bonds was searched. Its other bonds may part far sooner.", "Some of these results are doubtful; see the notes after them."], "top_eV": {"r²SCAN+rVV10": 0.25, "rev-vdW-DF2": 0.23, "optB88-vdW": 0.3, "spread": "0.07 eV (28%)"}, "reaction_energy_eV": {"r²SCAN+rVV10": -0.73, "rev-vdW-DF2": -0.68, "optB88-vdW": -0.59, "spread": "0.14 eV (19%)"}, "vibrations": "calculated and estimated", "log10_rate_of_crossing_its_top_per_molecule_per_second": {"r²SCAN+rVV10": [10.1, 10.6, 11.0], "rev-vdW-DF2": [10.3, 10.8, 11.1], "optB88-vdW": [9.4, 10.1, 10.5], "spread": [0.9, 0.7, 0.6]}, "notes_on_the_results": {"doubts": ["By r²SCAN+rVV10 at 250 °C its product mostly falls back, so its rate of crossing is an upper limit on its decomposing by this path.", "Another proposed path, which might be lower, came to nothing in DFT.", "In C₅H₁₄NSi* → CH₂* + C₄H₁₂NSi* nothing was followed to the gas. Its products were reached by no joined path, and may still lie far above their lowest places. So the molecule may decompose nearly as fast as it crosses that top.", "Its reaction energy is that of a lower form of the product, to which no way was calculated."]}}, "loss_by_H₂O": {"equation": "C₅H₁₄NSi* + H₂O → SiMe₃(NMe₂) + OH*", "doubts": ["Some of these results are doubtful; see the notes after them."], "top_eV": {"r²SCAN+rVV10": 0.43, "rev-vdW-DF2": 0.57, "optB88-vdW": 0.48, "spread": "0.14 eV (33%)"}, "reaction_energy_with_the_by_product_in_the_gas_eV": {"r²SCAN+rVV10": 0.86, "rev-vdW-DF2": 0.68, "optB88-vdW": 0.64, "spread": "0.22 eV (26%)"}, "the_same_with_the_product_settled_to_a_lower_form_which_the_rates_do_not_use_eV": {"r²SCAN+rVV10": 0.73, "rev-vdW-DF2": 0.61, "optB88-vdW": 0.6, "spread": "0.13 eV (18%)"}, "vibrations": "calculated", "log10_rate_per_molecule_per_second": {"r²SCAN+rVV10": [-1.7, -0.8, -0.2], "rev-vdW-DF2": [-3.2, -2.1, -1.3], "optB88-vdW": [-2.2, -1.3, -0.6], "spread": [1.5, 1.3, 1.1]}, "notes_on_the_results": {"doubts": ["The layer is crowded, in that its weakest molecule gains 0.4 eV less than a lone one in r²SCAN+rVV10. Any one molecule's loss can relieve that, so a fast loss may only thin the layer."]}}}, "HfO₂": {"height_Å": 3.5, "bonds_to_the_face": {"Si–O": {"for_each_molecule": 1.0, "mean_Å": 1.66}}, "share_of_the_face_hidden_from_above": 0.76, "widest_opening_from_above_Å": 3.5, "widest_opening_with_one_missing_Å": 5.1, "face's_protons_left_in_the_cell": {"O–H": 5}, "energy_of_adding_the_first_eV": {"r²SCAN+rVV10": -1.02, "rev-vdW-DF2": -0.89, "optB88-vdW": -1.01, "HSE06-D3(BJ)": -1.08, "ωB97M-V": -1.03, "spread": "0.19 eV (19%)"}, "loss_by_heat": {"equation": "C₃H₉OSi* + H* → C₃H₁₀OSi", "top_eV": {"r²SCAN+rVV10": 0.8, "rev-vdW-DF2": 0.73, "optB88-vdW": 0.74, "HSE06-D3(BJ)": 0.8, "ωB97M-V": 0.88, "spread": "0.15 eV (19%)"}, "note": "In r²SCAN+rVV10 its top is crossed far faster than this, and the rate is set by the escape of what leaves.", "reaction_energy_with_the_by_product_adsorbed_eV": {"r²SCAN+rVV10": 0.79, "rev-vdW-DF2": 0.72, "optB88-vdW": 0.72, "HSE06-D3(BJ)": 0.78, "ωB97M-V": 0.82, "spread": "0.10 eV (13%)"}, "reaction_energy_with_the_by_product_in_the_gas_eV": {"r²SCAN+rVV10": 2.28, "rev-vdW-DF2": 2.02, "optB88-vdW": 2.25, "HSE06-D3(BJ)": 2.31, "ωB97M-V": 2.36, "spread": "0.34 eV (15%)"}, "vibrations": "calculated", "log10_rate_per_molecule_per_second": {"r²SCAN+rVV10": [-7.8, -2.8, 0.5], "rev-vdW-DF2": [-4.7, -0.3, 2.6], "optB88-vdW": [-7.4, 0.8], "HSE06-D3(BJ)": [-8.2, -3.1, 0.3], "ωB97M-V": [-8.7, -3.6, -0.1]}}, "loss_by_H₂O": {"equation": "C₃H₉OSi* + H₂O → C₃H₁₀OSi + OH*", "top_eV": {"r²SCAN+rVV10": 0.07, "rev-vdW-DF2": 0.14, "optB88-vdW": 0.12, "HSE06-D3(BJ)": 0.21, "ωB97M-V": 0.15, "spread": "0.14 eV"}, "reaction_energy_with_the_by_product_in_the_gas_eV": {"r²SCAN+rVV10": 0.47, "rev-vdW-DF2": 0.45, "optB88-vdW": 0.6, "HSE06-D3(BJ)": 0.62, "ωB97M-V": 0.55, "spread": "0.17 eV (36%)"}, "vibrations": "calculated", "log10_rate_per_molecule_per_second": {"r²SCAN+rVV10": [0.6, 1.0, 1.1], "rev-vdW-DF2": [0.1, 0.3, 0.5], "optB88-vdW": [0.1, 0.5, 0.7], "HSE06-D3(BJ)": [-0.7, -0.3, 0.0], "ωB97M-V": [-0.4, 0.3, 0.5], "spread": [1.3, 1.3, 1.1]}}}}, "precursor_on_a_full_layer": {"Ru(0001)": {"note": "These take the layer as given, though r²SCAN+rVV10 doesn't show it to stay at 150 or 250 or 350 °C.", "cell": "1.57 nm², with 163 atoms in the slab and its layer, 2×2 k-points and a cutoff of 540 eV", "whole_molecule": {"held_by": "no bond or hydrogen bond, going by distances", "shortest_distances_Å": {"its H to an inhibitor's H": 1.99}, "height_of_its_Hf_above_the_undisturbed_layer's_highest_heavy_atom_Å": 2.7, "bader_charge_of_the_bound_molecule_e": -0.01, "binding_energy_eV": {"r²SCAN+rVV10": -0.68, "rev-vdW-DF2": -0.57, "optB88-vdW": -0.85, "spread": "0.28 eV (41%)"}, "vibrations": "estimated", "desorption": {"log10_rate_constant_per_second": {"r²SCAN+rVV10": [11.9, "at once", "at once"], "rev-vdW-DF2": ["at once", "at once", "at once"], "optB88-vdW": [10.0, 11.7, 12.8]}}}, "fastest_reaction_by_r²SCAN+rVV10_at_250_C": {"equation": "Hf(MeCp)₂Me(OMe) → C₁₄H₁₉HfO* + H*, by C–H scission", "doubts": ["Some of these results are doubtful; see the notes after them."], "sort": "scission of one of its C–H bonds", "lengths_at_its_top_Å": {"C–H, parting": 1.53}, "barrier_eV": {"r²SCAN+rVV10": 0.67, "rev-vdW-DF2": 0.98, "optB88-vdW": 1.09, "spread": "0.42 eV (63%)"}, "top_eV": {"r²SCAN+rVV10": -0.01, "rev-vdW-DF2": 0.41, "optB88-vdW": 0.24, "spread": "0.42 eV"}, "reaction_energy_eV": {"r²SCAN+rVV10": -0.42, "rev-vdW-DF2": 0.08, "optB88-vdW": -0.1, "spread": "0.50 eV (119%)"}, "vibrations": "estimated", "log10_prefactor_per_second_at_250_C": 10.7, "notes_on_the_results": {"doubts": ["By r²SCAN+rVV10 at 250 °C its H could return within a second, so its rate holds only if that H is carried off.", "Its saddle wasn't followed down to the reactants and the products.", "The search moved inhibitors by up to 3.8 Å across the face, and the energies include that. No barrier to those moves was calculated, so the layer may block more than this shows."]}}, "log10_rate_of_the_fastest_reaction_per_site_per_second": {"r²SCAN+rVV10": [-2.9, -3.2, -3.3], "rev-vdW-DF2": [-7.9, -7.2, -6.7], "optB88-vdW": [-5.9, -5.6, -5.3], "spread": [5.0, 4.0, 3.4]}}, "HfO₂": {"note": "These take the layer as given, though r²SCAN+rVV10 doesn't show it to stay at 350 °C.", "cell": "1.19 nm², with 141 atoms in the slab and its layer, 1×1 k-points and a cutoff of 540 eV", "doubts": ["Some of these results are doubtful; see the notes after them."], "not_searched": ["The clean face's reaction Hf(MeCp)₂Me(OMe) → Hf(MeCp)₂(OMe)* + Me* wasn't searched here."], "whole_molecule": {"held_by": "no bond or hydrogen bond, going by distances", "shortest_distances_Å": {"its H to an inhibitor's H": 2.19}, "height_of_its_Hf_above_the_undisturbed_layer's_highest_heavy_atom_Å": 0.7, "bader_charge_of_the_bound_molecule_e": 0.01, "binding_energy_eV": {"r²SCAN+rVV10": -0.82, "rev-vdW-DF2": -0.67, "optB88-vdW": -1.09, "HSE06-D3(BJ)": -0.93, "ωB97M-V": -1.02, "spread": "0.42 eV (51%)"}, "vibrations": "estimated", "desorption": {"log10_prefactor_per_second_at_250_C": 18.8, "log10_rate_constant_per_second": {"r²SCAN+rVV10": [10.3, 11.9, 13.0], "rev-vdW-DF2": [12.1, "at once", "at once"], "optB88-vdW": [7.1, 9.4, 10.9], "HSE06-D3(BJ)": [9.0, 10.8, 12.1], "ωB97M-V": [7.9, 10.0, 11.4], "spread": [5.0, null, null]}}}, "fastest_reaction_by_r²SCAN+rVV10_at_250_C": {"equation": "O–H* + Hf(MeCp)₂Me(OMe) → O–Hf(MeCp)₂Me* + MeOH", "doubts": ["Some of these results are doubtful; see the notes after them."], "sort": "exchange of its OMe with the face's O–H", "lengths_at_its_top_Å": {"O–H, parting": 1.26, "H–O, forming": 1.14, "Hf–O, forming": 2.27}, "barrier_eV": {"r²SCAN+rVV10": 2.32, "rev-vdW-DF2": 2.29, "optB88-vdW": 2.22, "HSE06-D3(BJ)": 2.36, "ωB97M-V": 2.41, "spread": "0.19 eV (8%)"}, "top_eV": {"r²SCAN+rVV10": 1.5, "rev-vdW-DF2": 1.62, "optB88-vdW": 1.13, "HSE06-D3(BJ)": 1.43, "ωB97M-V": 1.39, "spread": "0.49 eV (33%)"}, "reaction_energy_with_the_by_product_in_the_gas_eV": {"r²SCAN+rVV10": 1.06, "rev-vdW-DF2": 1.06, "optB88-vdW": 0.65, "HSE06-D3(BJ)": 0.85, "ωB97M-V": 0.89, "spread": "0.41 eV (39%)"}, "vibrations": "estimated", "log10_prefactor_per_second_at_250_C": 10.4, "notes_on_the_results": {"doubts": ["Its saddle wasn't followed down to the reactants and the products.", "Its product is a lower form that another search met, perhaps at another place, and no path to that form was searched.", "The search drew one of the face's own O atoms 2.1 Å up, and the energies include that. No barrier to that was calculated.", "The search drew one of the face's own O atoms 2.1 Å up in the products, and the energies include that. No barrier to that was calculated.", "Other bonds changed too, or an inhibitor was pushed up, and the energies include that."]}}, "log10_rate_of_the_fastest_reaction_per_site_per_second": {"r²SCAN+rVV10": [-22.6, -19.2, -16.8], "rev-vdW-DF2": [-24.0, -20.3, -17.8], "optB88-vdW": [-18.3, -15.6, -13.8], "HSE06-D3(BJ)": [-21.8, -18.5, -16.2], "ωB97M-V": [-21.3, -18.1, -15.9], "spread": [5.7, 4.7, 4.0]}, "other_reactions": [{"equation": "O–H* + Hf(MeCp)₂Me(OMe) → O–Hf(MeCp)₂(OMe)* + CH₄", "doubts": ["Some of these results are doubtful; see the notes after them."], "r²SCAN+rVV10": {"reaction_energy_with_the_by_product_in_the_gas_eV": -0.43}, "notes_on_the_results": {"doubts": ["The search drew one of the face's own O atoms 2.2 Å up in the products, and the energies include that. No barrier to that was calculated.", "Other bonds changed too, or an inhibitor was pushed up, and the energies include that."]}}, {"equation": "O–[C₃H₉Si]* + Hf(MeCp)₂Me(OMe) → O–Hf(MeCp)₂(OMe)* + [C₃H₉Si]Me, where the inhibitor's group is in square brackets", "doubts": ["Its way in between the inhibitors wasn't followed all the way from the gas, and may have a higher point.", "Some of these results are doubtful; see the notes after them."], "r²SCAN+rVV10": {"reaction_energy_with_the_by_product_in_the_gas_eV": -0.43}, "notes_on_the_results": {"doubts": ["Its saddle wasn't followed down to the reactants and the products."]}}], "notes_on_the_results": {"doubts": ["Other bonds changed too, or an inhibitor was pushed up, and the energies include that."]}}}, "precursor_on_a_layer_with_one_molecule_missing": {"Ru(0001)": {"note": "These take the layer as given, though r²SCAN+rVV10 doesn't show it to stay at 150 or 250 or 350 °C.", "cell": "1.57 nm², with 142 atoms in the slab and its layer, 2×2 k-points and a cutoff of 540 eV", "not_searched": ["No further reaction was searched, since in the learned potential the precursor reacts freely with the face itself."], "whole_molecule": {"held_by": "bonding of its C to the face's Ru", "shortest_distances_Å": {"its C to the face's Ru": 2.28}, "height_of_its_Hf_above_the_undisturbed_layer's_highest_heavy_atom_Å": -0.1, "bader_charge_of_the_bound_molecule_e": -0.19, "binding_energy_eV": {"r²SCAN+rVV10": -1.82, "rev-vdW-DF2": -1.49, "optB88-vdW": -1.62, "spread": "0.33 eV (18%)"}, "vibrations": "estimated", "desorption": {"log10_prefactor_per_second_at_250_C": 19.6, "log10_rate_constant_per_second": {"r²SCAN+rVV10": [-1.6, 2.5, 5.2], "rev-vdW-DF2": [2.3, 5.6, 7.8], "optB88-vdW": [0.8, 4.4, 6.9], "spread": [3.9, 3.1, 2.6]}}}, "fastest_reaction_by_r²SCAN+rVV10_at_250_C": {"equation": "Hf(MeCp)₂Me(OMe) → C₁₄H₁₉HfO* + H*, by C–H scission", "doubts": ["Some of these results are doubtful; see the notes after them."], "sort": "scission of one of its C–H bonds", "lengths_at_its_top_Å": {"C–H, parting": 1.44}, "reaction_energy_eV": {"r²SCAN+rVV10": -2.76, "rev-vdW-DF2": -2.22, "optB88-vdW": -2.3, "spread": "0.54 eV (20%)"}, "vibrations": "estimated", "log10_prefactor_per_second_at_250_C": 10.6, "notes_on_the_results": {"doubts": ["Its saddle wasn't followed down to the reactants and the products.", "The search moved inhibitors by up to 1.5 Å across the face, and the energies include that. No barrier to those moves was calculated, so the layer may block more than this shows.", "Other bonds changed too, or an inhibitor was pushed up, and the energies include that."]}}, "log10_rate_of_the_fastest_reaction_per_site_per_second": {"r²SCAN+rVV10": [4.1, 4.1, 4.0], "rev-vdW-DF2": [4.1, 4.1, 3.9], "optB88-vdW": [4.1, 4.1, 4.0], "spread": [0.0, 0.0, 0.1]}}, "HfO₂": {"note": "These take the layer as given, though r²SCAN+rVV10 doesn't show it to stay at 350 °C.", "cell": "1.19 nm², with 129 atoms in the slab and its layer, 1×1 k-points and a cutoff of 540 eV", "not_searched": ["The clean face's reaction Hf(MeCp)₂Me(OMe) → Hf(MeCp)₂(OMe)* + Me* wasn't searched here."], "whole_molecule": {"held_by": "no bond or hydrogen bond, going by distances", "shortest_distances_Å": {"its H to the face's O": 2.36}, "height_of_its_Hf_above_the_undisturbed_layer's_highest_heavy_atom_Å": -0.9, "bader_charge_of_the_bound_molecule_e": -0.01, "binding_energy_eV": {"r²SCAN+rVV10": -1.13, "rev-vdW-DF2": -0.95, "optB88-vdW": -1.42, "HSE06-D3(BJ)": -1.38, "ωB97M-V": -1.35, "spread": "0.47 eV (42%)"}, "vibrations": "estimated", "desorption": {"log10_prefactor_per_second_at_250_C": 18.8, "log10_rate_constant_per_second": {"r²SCAN+rVV10": [6.6, 9.0, 10.5], "rev-vdW-DF2": [8.7, 10.7, 11.9], "optB88-vdW": [3.2, 6.2, 8.2], "HSE06-D3(BJ)": [3.6, 6.5, 8.5], "ωB97M-V": [4.0, 6.8, 8.7], "spread": [5.5, 4.5, 3.7]}}}, "log10_rate_of_the_fastest_reaction_per_site_per_second": {"r²SCAN+rVV10": [-9.0, -8.1, -7.5], "rev-vdW-DF2": [-11.5, -10.2, -9.2], "optB88-vdW": [-6.5, -5.3, -5.1], "HSE06-D3(BJ)": [-7.8, -6.7, -6.3], "ωB97M-V": [-9.6, -8.4, -7.7], "spread": [5.0, 4.9, 4.1]}, "other_reactions": [{"equation": "O–H* + Hf(MeCp)₂Me(OMe) → O–Hf(MeCp)₂Me* + MeOH", "doubts": ["Some of these results are doubtful; see the notes after them."], "r²SCAN+rVV10": {"reaction_energy_with_the_by_product_in_the_gas_eV": 0.21}, "notes_on_the_results": {"doubts": ["Other bonds changed too, or an inhibitor was pushed up, and the energies include that."]}}, {"equation": "O–[C₃H₉Si]* + Hf(MeCp)₂Me(OMe) → O–Hf(MeCp)₂(OMe)* + [C₃H₉Si]Me, where the inhibitor's group is in square brackets", "doubts": ["Some of these results are doubtful; see the notes after them."], "r²SCAN+rVV10": {"reaction_energy_with_the_by_product_in_the_gas_eV": -0.95}, "notes_on_the_results": {"doubts": ["Its saddle wasn't followed down to the reactants and the products."]}}]}}, "comparison": {"about": "These are calculated steps on ideal slabs, and no forecast of whether or where a film grows, even where the methods agree. A rule that we built on such steps called 22 of 50 published cases of selective deposition rightly (44%), where always saying “no selectivity” gets 25. What follows comes from the same states as the rates above. The precursor's uptake is how often an empty site gains it for at least a second. Where the bound molecule stays that long, every collision is assumed to count, less any that a calculated saddle before that state turns back. Otherwise it's the collisions times the chance of its likeliest reaction that leaves its central atom there. It has a range where a product can fall back or carry that atom off, or where the whole molecule, if it ignored its neighbours, would fill most sites but leaves within a second, as the further step that uses that state up takes a second or no time. Where r²SCAN+rVV10 has a by-product leave within that second, its calculated exit is the further step, and gives no range. By our own criterion the inhibitor stays where a lone molecule takes the layer's form within 100 s at 100 Pa, and then can't return to the gas within a second. A form that loses an H to a metal, or an acidic one to a bare metallic nitride's N or a metal's adsorbed O (whose hop to the metal is assumed), stays instead unless it's over 0.2 eV uphill in free energy, with that H adsorbed or gone as H₂ at 0.1 Pa, and always where we lack the H's energy. The layer is then taken to be complete, unless heat removes one of its molecules, or takes one over the top of a scission on a metal (other than a β hydrogen's), within a second, which may only thin it, and the precursor then has no rate. Nor has it where a form that wouldn't last crosses such a top, or loses one of two fragments other than H, sooner than it returns to the gas. Otherwise, where no form stays the surface is taken to be clean, though a few molecules may still break there, and where only another form does, whose layer wasn't calculated, the precursor has no rate. A layer is full by our own cut-off on what a further molecule gains, and a missing molecule's site is as it was before the inhibitor came. Further bonds, cross-links and reactions of a molecule's leftover ligands are left out, and only a few sorts of loss were searched. A form that has given off a by-product is assumed not to return, though on a hydroxylated oxide it might, by taking a neighbouring OH's proton.", "the_inhibitor's_fate": {"Ru(0001)": {"note": "These leave out a possible way of decomposing, which wasn't searched.", "r²SCAN+rVV10": ["thins or decomposes", "thins or decomposes", "thins or decomposes"], "rev-vdW-DF2": ["thins or decomposes", "thins or decomposes", "thins or decomposes"], "optB88-vdW": ["thins or decomposes", "thins or decomposes", "thins or decomposes"]}, "HfO₂": {"r²SCAN+rVV10": ["stays", "stays", "thins or decomposes"], "rev-vdW-DF2": ["stays", "stays", "thins or decomposes"], "optB88-vdW": ["stays", "stays", "thins or decomposes"], "HSE06-D3(BJ)": ["stays", "stays", "thins or decomposes"], "ωB97M-V": ["stays", "stays", "stays"]}}, "log10_of_the_precursor's_uptake_on_Ru(0001)_over_that_on_HfO₂": {"without the inhibitor": {"r²SCAN+rVV10": ["0.0 to 1.3", 2.6, 3.3], "rev-vdW-DF2": [3.9, 4.4, 4.9], "optB88-vdW": ["0.0 to 1.1", "0.0 to 2.1", 2.8], "spread": [3.9, 4.4, 2.1]}}, "at_250_C": {"the inhibitor": "By r²SCAN+rVV10, on Ru(0001) the inhibitor thins or decomposes, and on HfO₂ it stays. On Ru(0001) heat breaks up a better-held molecule of the layer in very roughly 10^-11 s (C₅H₁₄NSi* → CH₂* + C₄H₁₂NSi*, -0.7 eV), though its fragments may rejoin. What that leaves can differ from the calculated gap. On Ru(0001) H₂O removes a better-held molecule of the layer in about 10^1 s (C₅H₁₄NSi* + H₂O → SiMe₃(NMe₂) + OH*, +0.9 eV), which may only thin it, as it's crowded. What that leaves can differ from the calculated gap. On HfO₂ heat removes a better-held molecule of the layer in about 10^3 s (C₃H₉OSi* + H* → C₃H₁₀OSi, +2.3 eV). What that leaves can differ from the calculated gap. On HfO₂ H₂O removes a better-held molecule of the layer in about 10^-1 s (C₃H₉OSi* + H₂O → C₃H₁₀OSi + OH*, +0.5 eV). What that leaves can differ from the calculated gap. On HfO₂ one more molecule would still lower the free energy, by about 0.8 eV, so a real layer is probably denser, and may block better. The film's own surface is like HfO₂, so in this model further doses of the inhibitor would fare on the film as they do there.", "without the inhibitor": "By r²SCAN+rVV10, on Ru(0001) the precursor binds by 2.5 eV and stays, and is assumed to be taken up at every collision, which is an upper limit, as any barrier on its way in is left out. On Ru(0001) its bound state already has a bond far longer than in the gas, and so is partly reacted. On HfO₂ the precursor is taken up by reacting (O–H* + Hf(MeCp)₂Me(OMe) → O–Hf(MeCp)₂Me* + MeOH), at about 10^1 s⁻¹. On HfO₂ that reaction may have an easier way than the one that is given, so the rate may be too low. Its calculated uptake is at least tenfold faster on Ru(0001) by r²SCAN+rVV10 and rev-vdW-DF2, but left undecided between the two by optB88-vdW. It's over 1 s⁻¹ on both by r²SCAN+rVV10 and optB88-vdW."}}, "run_times": {"about": "Measured hours of all the calculations that this pair draws on, most of which other records share. A card is a GPU.", "programs": ["dft", "dft", "PET-MAD-S 1.6.0", "dft-python", "simple-dftd3 1.7"], "r²SCAN+rVV10": {"core_hours": 2433.77}, "rev-vdW-DF2": {"core_hours": 245.78}, "optB88-vdW": {"core_hours": 238.25}, "HSE06-D3(BJ)": {"core_hours": 19.47, "card_hours": 0.41}, "ωB97M-V": {"core_hours": 55.15, "card_hours": 0.96}, "searches, and other runs": {"core_hours": 820.09, "card_hours": 0.36}}}